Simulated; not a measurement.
{"material": "amorphous Ta₇₈Ge₂₂ oxide", "family": "optical oxide films and glasses", "design": {"base": "Ta", "second": "Ge", "second_percent": 22, "third": null, "third_percent": 0, "fourth": null, "fourth_percent": 0}, "nominal_atomic_percent": {"Ge": 6.49, "O": 70.5, "Ta": 23.01}, "method": "One cell of this glass, which learned potentials quenched from the melt and DFT then relaxed. One cell's values scatter about the glass's. Springs kept the hot anions from pairing. So fast a quench leaves more disorder than a real glass has, and the composition may really crystallise or unmix. VASP then calculated the cells in r²SCAN+rVV10 at one k-point, without spin. A cell counts as relaxed if no force is over 0.15 eV/Å. A learned potential proposes how the ions follow a strain or a field, and directions in which it slides are pinned. That can leave one cell's modulus a fifth too high. The moduli are Voigt's averages, an upper bound. Neighbours are counted within 1.32 times the cation's usual distance to its three nearest anions, and their means are over the cations. The mean bond length averages each kind of bond's median. The formation energy is from the elements' crystals and molecules, whose runs had their own cutoff and k-meshes, with no correction. The electrons' responses are plain r²SCAN's. The spectrum is of independent electrons on a finer mesh, with the empty bands raised by HSE06's shift. Tauc's line is fitted where α is 30,000 to 200,000 per cm, and no gap is given where it ends well below the cells' lowest transitions. The index is at 633 nm, from ε∞ in a finite field, with that spectrum's dispersion.", "check_against_measurements": {"summary": "Against measurements on dense films and bulk glasses of oxides and oxynitrides, this method's mean error, and its root-mean-square error in a change, were: density 1% low and 5% (45 cases); Young's modulus 18% low and 21% (29 cases); index 1% high and 3% (34 cases); dielectric constant κ 3% low and 37% (76 cases); Tauc gap 13% low and 23% (31 cases, and 1 with no value). Over amorphous materials of all sorts, they were 1% high and 2% for 50 bond lengths, and 1% high and 13% for 53 coordination numbers. No formation energy or thermal conductivity was compared.", "properties": {"density": {"bar": "met", "least_change_taken_as_resolved": "12%"}, "Young's modulus": {"bar": "missed, with an error in a change of 21% (23% among films), against a bar of 11% and 64% for predicting no change", "least_change_taken_as_resolved": "26%"}, "refractive index": {"bar": "missed, with an error in a change of 4.1% among films, against a bar of 3.5% and 19% for predicting no change", "least_change_taken_as_resolved": "7%"}, "dielectric constant κ": {"bar": "missed, with an error in a change of 37% (45% among films), against a bar of 15% and 90% for predicting no change", "least_change_taken_as_resolved": "57%"}, "Tauc gap": {"bar": "missed, with an error in a change of 23%, against a bar of 9% and 39% for predicting no change", "least_change_taken_as_resolved": "26%"}, "mean bond length": {"bar": "missed, with an error in a change of 2.7% among films, against a bar of 2% and 22% for predicting no change", "least_change_taken_as_resolved": "4%"}, "mean coordination number": {"bar": "missed, with an error in a change of 13% (15% among films), against a bar of 10% and 69% for predicting no change", "least_change_taken_as_resolved": "17%"}}}, "atoms_in_the_cell": {"Ge": 7, "O": 69, "Ta": 22}, "density_g_per_cm3": 6.887, "mean_coordination": 5.31, "mean_bond_length_angstrom": 1.92, "formation_energy_ev_per_atom": -2.745, "failures": ["It gave no elastic constants. They came out unstable, which this method's noise can cause."], "structure_from_the_learned_potential": {"cubic_cell_side_angstrom": 11.082, "positions_angstrom": {"Ge": [[7.791, 10.588, 4.697], [5.186, 5.854, 0.702], [0.99, 1.457, 9.191], [2.006, 6.133, 0.951], [3.626, 3.066, 5.52], [4.844, 5.513, 3.991], [8.346, 2.508, 3.881]], "O": [[7.092, 2.208, 2.705], [1.539, 8.972, 8.424], [5.555, 5.854, 8.647], [0.562, 0.01, 10.09], [7.199, 8.641, 8.712], [6.467, 4.785, 0.203], [2.663, 1.803, 9.178], [3.724, 10.826, 7.517], [9.945, 8.407, 6.031], [6.404, 11.059, 3.724], [10.043, 8.438, 8.801], [1.357, 2.276, 3.106], [8.142, 6.858, 1.052], [2.153, 9.261, 0.026], [8.593, 5.061, 7.767], [4.377, 2.332, 6.993], [8.313, 1.142, 5.179], [2.452, 10.515, 4.064], [9.007, 0.433, 10.077], [11.062, 10.685, 2.267], [7.581, 7.23, 6.478], [9.052, 2.283, 8.01], [3.531, 5.591, 0.208], [0.524, 1.075, 7.544], [8.748, 0.53, 1.543], [4.004, 1.485, 4.584], [6.386, 0.847, 8.465], [2.456, 6.985, 2.426], [0.13, 4.686, 7.565], [4.151, 7.073, 4.486], [7.164, 9.537, 5.945], [10.992, 1.951, 0.84], [9.308, 4.217, 1.636], [0.1, 2.898, 9.567], [6.743, 7.944, 3.604], [6.141, 5.916, 5.161], [9.746, 5.463, 10.151], [1.102, 4.671, 1.224], [5.661, 7.368, 10.977], [5.061, 2.967, 9.31], [4.306, 0.062, 10.3], [10.351, 9.303, 0.261], [4.933, 8.0, 7.065], [5.437, 5.851, 2.41], [1.061, 6.243, 5.355], [6.667, 3.868, 6.868], [11.007, 0.374, 5.07], [4.734, 9.465, 4.833], [3.893, 4.681, 6.549], [1.014, 6.993, 10.814], [6.704, 1.417, 11.082], [3.767, 9.341, 2.409], [9.565, 7.281, 3.203], [10.211, 2.951, 5.818], [2.272, 0.508, 1.52], [7.91, 4.02, 4.566], [7.141, 9.689, 1.444], [1.884, 3.222, 5.646], [3.996, 8.515, 9.221], [4.173, 3.944, 4.039], [8.814, 9.714, 3.62], [8.3, 3.428, 10.099], [0.86, 8.46, 3.833], [2.531, 8.556, 5.828], [0.077, 4.497, 3.75], [9.684, 5.725, 5.494], [9.899, 2.197, 3.241], [9.113, 10.676, 7.264], [4.873, 0.423, 1.876]], "Ta": [[5.96, 7.958, 5.437], [5.148, 4.146, 7.823], [0.028, 3.414, 2.195], [7.907, 5.262, 6.042], [10.06, 1.214, 6.533], [6.877, 0.617, 1.653], [0.562, 8.696, 10.128], [10.307, 0.221, 0.555], [4.425, 11.0, 3.727], [0.959, 0.51, 3.499], [5.638, 7.671, 9.113], [8.06, 8.31, 2.384], [10.665, 7.328, 4.712], [8.785, 8.853, 7.523], [3.153, 9.071, 7.501], [9.906, 4.097, 8.809], [2.741, 8.363, 3.84], [7.787, 1.637, 9.465], [8.375, 5.092, 0.343], [3.382, 10.451, 0.765], [0.444, 4.433, 5.648], [4.427, 1.18, 8.734]]}}, "structure_relaxed_by_dft": {"cubic_cell_side_angstrom": 11.048, "positions_angstrom": {"Ge": [[7.766, 10.567, 4.687], [5.187, 5.841, 0.706], [1.02, 1.455, 9.193], [2.014, 6.133, 0.934], [3.585, 3.069, 5.508], [4.805, 5.481, 3.982], [8.375, 2.512, 3.863]], "O": [[7.104, 2.21, 2.695], [1.513, 8.949, 8.396], [5.498, 5.824, 8.633], [0.554, 11.025, 10.048], [7.171, 8.613, 8.685], [6.438, 4.754, 0.178], [2.698, 1.817, 9.225], [3.705, 10.799, 7.488], [9.906, 8.394, 6.0], [6.377, 11.04, 3.72], [9.993, 8.408, 8.774], [1.414, 2.301, 3.09], [8.081, 6.816, 1.065], [2.125, 9.214, 0.044], [8.569, 5.057, 7.75], [4.312, 2.339, 7.022], [8.299, 1.154, 5.17], [2.428, 10.487, 4.043], [8.976, 0.472, 10.032], [10.991, 10.628, 2.266], [7.559, 7.206, 6.453], [9.037, 2.296, 7.987], [3.531, 5.589, 0.189], [0.551, 1.091, 7.54], [8.706, 0.516, 1.534], [3.992, 1.489, 4.618], [6.373, 0.748, 8.399], [2.457, 6.958, 2.427], [0.145, 4.706, 7.56], [4.162, 7.07, 4.474], [7.13, 9.509, 5.932], [10.987, 1.926, 0.839], [9.289, 4.177, 1.666], [0.125, 2.901, 9.553], [6.749, 7.927, 3.613], [6.114, 5.883, 5.154], [9.72, 5.457, 10.144], [1.119, 4.663, 1.189], [5.637, 7.368, 10.962], [5.211, 2.893, 9.269], [4.318, 0.025, 10.274], [10.264, 9.256, 0.265], [4.912, 7.972, 7.065], [5.448, 5.827, 2.417], [1.079, 6.24, 5.319], [6.66, 3.842, 6.837], [11.0, 0.384, 5.072], [4.704, 9.443, 4.836], [3.914, 4.671, 6.475], [1.008, 6.973, 10.765], [6.671, 1.397, 11.029], [3.778, 9.312, 2.41], [9.554, 7.256, 3.153], [10.143, 2.97, 5.784], [2.241, 0.472, 1.534], [7.899, 4.033, 4.515], [7.079, 9.665, 1.445], [1.843, 3.195, 5.649], [3.959, 8.511, 9.221], [4.081, 3.931, 3.983], [8.793, 9.686, 3.613], [8.292, 3.415, 10.09], [0.844, 8.472, 3.796], [2.509, 8.514, 5.806], [0.091, 4.493, 3.727], [9.669, 5.721, 5.479], [9.929, 2.14, 3.228], [9.084, 10.661, 7.234], [4.833, 0.451, 1.883]], "Ta": [[5.926, 7.924, 5.407], [5.147, 4.116, 7.801], [0.062, 3.412, 2.172], [7.888, 5.247, 6.019], [10.047, 1.215, 6.521], [6.832, 0.621, 1.65], [0.529, 8.673, 10.085], [10.258, 0.205, 0.546], [4.397, 10.981, 3.727], [0.938, 0.536, 3.454], [5.602, 7.652, 9.088], [8.046, 8.297, 2.357], [10.636, 7.317, 4.677], [8.736, 8.83, 7.485], [3.14, 9.04, 7.485], [9.881, 4.089, 8.793], [2.722, 8.351, 3.839], [7.722, 1.646, 9.41], [8.352, 5.048, 0.358], [3.37, 10.389, 0.768], [0.422, 4.435, 5.641], [4.443, 1.14, 8.709]]}}, "run_times": ["melt and quench on the learned potential PET-MAD-S 1.6 (with VASP's single points, to correct its pressure), 6 runs (98 to 102 atoms): 7,724 to 9,887 s each on 4 vCPUs (AMD EPYC, Intel Xeon).", "r²SCAN+rVV10 relaxation in VASP, 6 runs (98 to 102 atoms): 776 to 4,924 s each on 16 vCPUs (AMD EPYC, Intel Xeon).", "r²SCAN response to a field in VASP, 4 runs (98 to 102 atoms): 1,460 to 3,845 s each on 16 vCPUs (AMD EPYC, Intel Xeon).", "r²SCAN+rVV10 force constants in VASP, 4 runs (98 to 102 atoms): 1,267 to 1,437 s each on 16 vCPUs (AMD EPYC).", "r²SCAN+rVV10 elastic constants in VASP, 5 runs (98 to 102 atoms): 1,728 to 2,429 s each on 16 vCPUs (AMD EPYC, Intel Xeon).", "HSE06 levels in VASP, 4 runs (98 to 102 atoms): 267 to 351 s each on 16 vCPUs (AMD EPYC, Intel Xeon).", "r²SCAN optical spectrum in VASP, 4 runs (98 to 102 atoms): 983 to 1,313 s each on 16 vCPUs (AMD EPYC, Intel Xeon).", "r²SCAN+rVV10 elastic constants in VASP, with no result: 1,913 s on 16 vCPUs (Intel Xeon)."]}